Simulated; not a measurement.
{"formula": "BaPdAuGaSn", "space_group": "P4/nmm", "property": "plasma frequency and Fermi velocity", "method": {"name": "r²SCAN", "program": "The DFT code and BoltzTraP2 26.3.1", "known_error": "In our tests on 28 metals, its plasma frequencies missed the measured ones by 13% in the median and were mostly too high, most of all in the magnets Fe and FeSn, at 1.7 and 2.6 times the measured."}, "notes": ["BoltzTraP2 interpolated the bands from 1440 irreducible k-points. The sums over the Fermi surface are at 300 K, without spin–orbit coupling. The plasma frequency is Drude's, unscreened. All electrons are taken to have one mean free path λ, which isn't calculated. Correlations that make electrons heavier are left out."], "structure": {"origin_choice": 2, "cell": {"a": 4.664, "c": 10.839}, "sites": [["Ba", "2c", 0.25, 0.25, 0.233], ["Pd", "2a", 0.75, 0.25, 0], ["Au", "2c", 0.25, 0.25, 0.6591], ["Ga", "2c", 0.25, 0.25, 0.9012], ["Sn", "2b", 0.75, 0.25, 0.5]], "relaxed_in": "r²SCAN", "starting_structure": "a calculated one from the Open Quantum Materials Database"}, "values": {"plasma_frequency_eV": 4.4, "rms_fermi_velocity_1e5_m_per_s": 7.09, "resistivity_times_mean_free_path_1e-16_ohm_m2": 18.9, "lowest_plasma_frequency_eV": 2.19, "highest_plasma_frequency_eV": 5.17, "resistivity_times_mean_free_path_along_best_axis_1e-16_ohm_m2": 14.1, "resistivity_times_mean_free_path_along_worst_axis_1e-16_ohm_m2": 60.5}, "ground_state": {"method": "r²SCAN", "program": "dft", "energy_above_hull_meV_per_atom": 57, "magnetic_order": "none"}, "notes_on_the_results": {"notes": ["The plasma frequency is 5.17 eV in the ab plane and 2.19 along c, with a root mean square of 4.40. On their own k-mesh, these sums have 0.35 states per eV and atom at the Fermi level.", "The resistivity times λ is 14.1 × 10⁻¹⁶ Ω m² in the ab plane and 60.5 along c, with a harmonic mean of 18.9."]}, "run_times": {"this_property": ["r²SCAN single point with band energies (10 atoms, 196 k-points, bands at 40 k-points): 24 s on 4 vCPUs (AMD EPYC).", "r²SCAN single point with band energies, 9 runs (10 atoms, 196 k-points): from 10 s (bands at 228 k-points) to 30 s (bands at 720 k-points) on 16 vCPUs (AMD EPYC), summing to 2.8 min.", "BoltzTraP2, band interpolation and Boltzmann transport, 5 runs (10 atoms): from 3 s (6 bands, 40 irreducible k-points) to 17 s (7 bands, 1,440 irreducible k-points) on 4 vCPUs (Intel Xeon), summing to 37 s.", "Together these used 49 vCPU-minutes."]}}